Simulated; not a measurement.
{"material": "Ru(0001) on YAlO₃(100) (orthorhombic perovskite structure)", "family": "metal films on oxides and halides", "design": {"metal": "Ru(0001)", "substrate": "YAlO3(100)"}, "interface": "Ru(0001) on YAlO₃(100) (orthorhombic perovskite structure)", "metal_structure": "hcp", "model": "A clean film on a clean face, at 0 K. It is strained to a common cell with at least six of its atoms to a layer, and never to a smaller one or a multiple of that, even where the two lattices match, so it usually meets the face at many different sites. The work of adhesion is the work to part them, or twice the metal's surface energy if that is less. The contact angle follows from it by the Young–Dupré equation.", "method": "r²SCAN+rVV10 with PAW at 450 eV, in the DFT code. The learned potential PET-MAD searched for the face's reconstruction and the film's placing, and DFT relaxed the lowest that it found, with the ceramic's lower half held and the film's outer layers rigid. There is no dipole correction. Each material's crystal and surface energy, and an insulator's band edges, were calculated once beforehand, and aren't among this design's timed runs.", "check_against_measurements": {"summary": "The work of adhesion was compared with published wetting, mostly read at second hand (Harding 1970, Ogino 1973, Li 1992, Gladkikh 2015, and others). Nearly all is of liquid drops, whose works were divided by 0.78, the median ratio of the liquids' measured tensions to the calculated surface energies. On 46 pairs, changes were 0.73 J/m² off, against 0.84 for predicting none, but changes of substrate alone were no better than predicting none, and Fe, Co and Ni on silica came out about 1 J/m² too low. So the least change is supported only for a change of metal. A single contact angle, fitted to all pairs, does better, at 0.60. Pairs that reacted in the laboratory were left out, though some are allowed here, such as Ti on MgO. The angle was not scored, and the height and the barrier are unchecked. Three pairs that were found later, on Y₂O₃ and BaTiO₃, were missed by 0.4 to 0.6 J/m², and leave those figures nearly as they are. Only 16 of the listed crystals were compared, so the rest are unchecked, as are films of Sb, Bi and compounds.", "properties": {"work of adhesion": {"bar": "missed, with an error in a change of 0.73 J/m² where at most 0.45 was allowed, and 73% of signs right where 80% were needed", "least_change_taken_as_resolved": "0.8 J/m²"}}, "failed": {"a work of adhesion's change between two substrates": "an error in a change of 0.68 J/m², against a bar of 0.45 and 0.60 for predicting no change"}}, "work_of_adhesion_J_per_m2": 1.59, "work_to_part_J_per_m2": 1.59, "work_to_part_before_sides_relax_J_per_m2": 1.87, "work_to_part_by_PET_MAD_J_per_m2": 1.05, "given_back_as_sides_relax_J_per_m2": {"film": 0.07, "ceramic": 0.21}, "contact_angle_degrees": 121, "metal_surface_energy_J_per_m2": 3.24, "ceramic_surface_energy_mean_of_both_faces_J_per_m2": 1.93, "first_layer_above_highest_ceramic_atom_angstrom": 2.07, "first_layer_to_nearest_ceramic_atom": {"Ru–O": {"least_angstrom": 2.11, "mean_angstrom": 2.74, "film_atoms": 12, "film_atoms_near_the_least": 4, "near_means_within_angstrom": 0.35}, "Ru–Y": {"least_angstrom": 2.83, "mean_angstrom": 3.54, "film_atoms": 12, "film_atoms_near_the_least": 2, "near_means_within_angstrom": 0.35}, "Ru–Al": {"least_angstrom": 3.21, "mean_angstrom": 3.61, "film_atoms": 12, "film_atoms_near_the_least": 4, "near_means_within_angstrom": 0.35}}, "in_the_top_angstrom_of_a_cell_of_the_bare_face": "4 O, 1 Y and 2 Al", "area_angstrom2": 76.1, "film_principal_strains": [0.0512, -0.0413], "angle_as_laid_between_film_shortest_in_plane_bond_and_face_shortest_repeat_degrees": 0.0, "k_mesh": [5, 2, 1], "electron_barrier_with_HSE06_edges_eV": 3.45, "ceramic_HSE06_gap_on_its_mesh_eV": 7.38, "barrier_range_over_the_middle_atoms_eV": 0.23, "barrier_definition": "The bulk's HSE06 conduction edge, lined up on the electrostatic potential at the slab's middle atoms, less the slab's r²SCAN+rVV10 Fermi level. The range is the span of those atoms' line-ups. That span is between single sites of a thin, relaxed slab, and isn't the mean's error. In 173 test designs the innermost atoms alone moved the mean by at most about 0.25 eV.", "bulk_HSE06_and_r2SCAN_edges_seconds_on_16_CPUs": 37, "crystals": ["YAlO₃ is indexed in Pnma, with a = 5.310 Å, b = 7.362 Å, c = 5.168 Å, as DFT relaxed it. It started from the Materials Project's entry mp-3792, which PET-MAD relaxed first."], "structure_relaxed_by_PET_MAD": {"cell_angstrom": [[0.0, 5.168, 0.0], [-14.724, 0.0, 0.0], [0.0, 0.0, 29.344]], "elements": ["O", "O", "O", "O", "Y", "Y", "O", "O", "Al", "Al", "Al", "Al", "O", "O", "Y", "Y", "O", "O", "O", "O", "O", "O", "O", "O", "Y", "Y", "O", "O", "Al", "Al", "Al", "Al", "O", "O", "Y", "Y", "O", "O", "O", "O", "O", "O", "O", "O", "Y", "Y", "O", "O", "Al", "Al", "Al", "Al", "O", "O", "Y", "Y", "O", "O", "O", "O", "O", "O", "O", "O", "Y", "Y", "O", "O", "Al", "Al", "Al", "Al", "O", "O", "Y", "Y", "O", "O", "O", "O", "Ru", "Ru", "Ru", "Ru", "Ru", "Ru", "Ru", "Ru", "Ru", "Ru", "Ru", "Ru", "Ru", "Ru", "Ru", "Ru", "Ru", "Ru", "Ru", "Ru", "Ru", "Ru", "Ru", "Ru", "Ru", "Ru", "Ru", "Ru", "Ru", "Ru", "Ru", "Ru", "Ru", "Ru", "Ru", "Ru", "Ru", "Ru", "Ru", "Ru", "Ru", "Ru", "Ru", "Ru", "Ru", "Ru", "Ru", "Ru"], "positions_angstrom": [[-7.246, 1.644, 5.5], [-14.608, 1.644, 5.5], [-3.8, 1.644, 5.5], [-11.162, 1.644, 5.5], [-1.842, 2.442, 6.146], [-9.204, 2.442, 6.146], [-5.522, 4.74, 6.19], [-12.885, 4.74, 6.19], [-14.622, 0.127, 6.499], [-7.26, 0.127, 6.499], [-3.785, 0.127, 6.499], [-11.147, 0.127, 6.499], [-1.841, 0.217, 6.425], [-9.203, 0.217, 6.425], [-5.522, 2.555, 6.552], [-12.885, 2.555, 6.552], [-3.39, 3.669, 7.439], [-10.752, 3.669, 7.439], [-0.292, 3.669, 7.439], [-7.655, 3.669, 7.439], [-4.002, 1.036, 8.054], [-11.364, 1.036, 8.054], [-7.042, 1.036, 8.054], [-14.404, 1.036, 8.054], [-1.841, 5.053, 8.748], [-9.203, 5.053, 8.748], [-5.522, 3.032, 8.93], [-12.884, 3.032, 8.93], [-14.692, 2.597, 9.038], [-7.33, 2.597, 9.038], [-3.714, 2.597, 9.038], [-11.076, 2.597, 9.038], [-1.841, 2.172, 9.087], [-9.203, 2.172, 9.087], [-5.522, 0.053, 9.427], [-12.884, 0.053, 9.427], [-0.323, 4.102, 10.169], [-7.685, 4.102, 10.169], [-3.358, 4.102, 10.169], [-10.72, 4.102, 10.169], [-7.051, 1.524, 10.694], [-14.416, 1.529, 10.687], [-3.993, 1.524, 10.695], [-11.35, 1.53, 10.689], [-1.835, 2.631, 11.387], [-9.207, 2.629, 11.385], [-5.521, 4.739, 11.672], [-12.882, 4.748, 11.669], [-0.013, -0.002, 11.77], [-7.377, -0.018, 11.769], [-3.665, -0.017, 11.77], [-11.027, -0.004, 11.77], [-1.842, 0.426, 11.905], [-9.2, 0.425, 11.906], [-5.519, 2.495, 12.067], [-12.883, 2.501, 12.061], [-3.374, 3.596, 12.785], [-10.73, 3.62, 12.789], [-0.307, 3.622, 12.785], [-7.67, 3.594, 12.785], [-3.99, 1.007, 13.454], [-11.363, 1.047, 13.426], [-7.052, 1.004, 13.45], [-14.397, 1.053, 13.422], [-1.847, 5.14, 14.202], [-9.196, 5.134, 14.208], [-5.519, 2.877, 14.345], [-12.878, 2.913, 14.347], [-0.067, 2.658, 14.331], [-7.446, 2.612, 14.33], [-3.594, 2.617, 14.334], [-10.969, 2.651, 14.333], [-1.819, 2.144, 14.492], [-9.218, 2.136, 14.5], [-5.526, 5.075, 14.846], [-12.88, 5.124, 14.816], [-0.216, 4.193, 15.343], [-7.605, 4.075, 15.388], [-3.438, 4.084, 15.395], [-10.817, 4.171, 15.365], [-7.856, 3.503, 17.415], [-7.83, 6.078, 17.466], [-10.437, 4.689, 17.387], [-12.823, 3.405, 17.552], [-10.378, 7.266, 17.485], [-12.822, 6.069, 17.534], [-15.175, 4.689, 17.379], [-17.788, 3.506, 17.408], [-15.274, 7.261, 17.504], [-17.765, 6.089, 17.471], [-20.217, 4.756, 17.64], [-20.142, 7.321, 17.484], [-7.095, 4.75, 19.58], [-7.033, 7.342, 19.544], [-9.494, 6.018, 19.523], [-11.911, 4.74, 19.567], [-9.468, 3.445, 19.505], [-11.887, 7.318, 19.599], [-14.413, 6.014, 19.556], [-16.809, 4.742, 19.505], [-14.418, 3.439, 19.554], [-16.88, 7.338, 19.527], [-19.272, 6.053, 19.594], [-19.241, 3.444, 19.594], [-7.87, 3.45, 21.716], [-7.87, 6.034, 21.716], [-10.324, 4.742, 21.716], [-12.779, 3.45, 21.716], [-10.324, 7.326, 21.716], [-12.779, 6.034, 21.716], [-15.233, 4.742, 21.716], [-17.687, 3.45, 21.716], [-15.233, 7.326, 21.716], [-17.687, 6.034, 21.716], [-20.141, 4.742, 21.716], [-20.141, 7.326, 21.716], [-7.053, 4.742, 23.844], [-7.053, 7.326, 23.844], [-9.507, 6.034, 23.844], [-11.961, 4.742, 23.844], [-9.507, 3.45, 23.844], [-11.961, 7.326, 23.844], [-14.415, 6.034, 23.844], [-16.869, 4.742, 23.844], [-14.415, 3.45, 23.844], [-16.869, 7.326, 23.844], [-19.323, 6.034, 23.844], [-19.323, 3.45, 23.844]]}, "structure_relaxed_by_DFT": {"cell_angstrom": [[0.0, 5.168, 0.0], [-14.724, 0.0, 0.0], [0.0, 0.0, 29.344]], "elements": ["O", "O", "O", "O", "Y", "Y", "O", "O", "Al", "Al", "Al", "Al", "O", "O", "Y", "Y", "O", "O", "O", "O", "O", "O", "O", "O", "Y", "Y", "O", "O", "Al", "Al", "Al", "Al", "O", "O", "Y", "Y", "O", "O", "O", "O", "O", "O", "O", "O", "Y", "Y", "O", "O", "Al", "Al", "Al", "Al", "O", "O", "Y", "Y", "O", "O", "O", "O", "O", "O", "O", "O", "Y", "Y", "O", "O", "Al", "Al", "Al", "Al", "O", "O", "Y", "Y", "O", "O", "O", "O", "Ru", "Ru", "Ru", "Ru", "Ru", "Ru", "Ru", "Ru", "Ru", "Ru", "Ru", "Ru", "Ru", "Ru", "Ru", "Ru", "Ru", "Ru", "Ru", "Ru", "Ru", "Ru", "Ru", "Ru", "Ru", "Ru", "Ru", "Ru", "Ru", "Ru", "Ru", "Ru", "Ru", "Ru", "Ru", "Ru", "Ru", "Ru", "Ru", "Ru", "Ru", "Ru", "Ru", "Ru", "Ru", "Ru", "Ru", "Ru"], "positions_angstrom": [[-7.246, 1.644, 5.5], [-14.608, 1.644, 5.5], [-3.8, 1.644, 5.5], [-11.162, 1.644, 5.5], [-1.842, 2.442, 6.146], [-9.204, 2.442, 6.146], [-5.522, 4.74, 6.19], [-12.885, 4.74, 6.19], [-14.622, 0.127, 6.499], [-7.26, 0.127, 6.499], [-3.785, 0.127, 6.499], [-11.147, 0.127, 6.499], [-1.841, 0.217, 6.425], [-9.203, 0.217, 6.425], [-5.522, 2.555, 6.552], [-12.885, 2.555, 6.552], [-3.39, 3.669, 7.439], [-10.752, 3.669, 7.439], [-0.292, 3.669, 7.439], [-7.655, 3.669, 7.439], [-4.002, 1.036, 8.054], [-11.364, 1.036, 8.054], [-7.042, 1.036, 8.054], [-14.404, 1.036, 8.054], [-1.841, 5.053, 8.748], [-9.203, 5.053, 8.748], [-5.522, 3.032, 8.93], [-12.884, 3.032, 8.93], [-14.692, 2.597, 9.038], [-7.33, 2.597, 9.038], [-3.714, 2.597, 9.038], [-11.076, 2.597, 9.038], [-1.841, 2.172, 9.087], [-9.203, 2.172, 9.087], [-5.522, 0.053, 9.427], [-12.884, 0.053, 9.427], [-0.323, 4.102, 10.169], [-7.685, 4.102, 10.169], [-3.358, 4.102, 10.169], [-10.72, 4.102, 10.169], [-7.049, 1.525, 10.675], [-14.414, 1.529, 10.664], [-3.996, 1.524, 10.675], [-11.352, 1.53, 10.665], [-1.84, 2.632, 11.391], [-9.203, 2.632, 11.388], [-5.524, 4.744, 11.674], [-12.882, 4.752, 11.657], [-0.015, 0.006, 11.758], [-7.381, -0.008, 11.765], [-3.664, -0.008, 11.764], [-11.026, 0.005, 11.759], [-1.842, 0.43, 11.871], [-9.201, 0.432, 11.871], [-5.523, 2.492, 12.061], [-12.883, 2.507, 12.036], [-3.375, 3.605, 12.774], [-10.723, 3.632, 12.774], [-0.313, 3.632, 12.767], [-7.674, 3.603, 12.778], [-3.985, 1.019, 13.408], [-11.361, 1.053, 13.377], [-7.064, 1.019, 13.41], [-14.398, 1.055, 13.373], [-1.833, 5.129, 14.182], [-9.213, 5.129, 14.183], [-5.523, 2.864, 14.327], [-12.88, 2.919, 14.302], [-0.061, 2.656, 14.295], [-7.455, 2.618, 14.325], [-3.588, 2.618, 14.319], [-10.981, 2.655, 14.303], [-1.813, 2.137, 14.468], [-9.23, 2.134, 14.497], [-5.524, 5.064, 14.743], [-12.881, 5.136, 14.742], [-0.197, 4.165, 15.333], [-7.609, 4.105, 15.359], [-3.438, 4.102, 15.358], [-10.838, 4.156, 15.356], [-7.857, 3.503, 17.386], [-7.825, 6.072, 17.444], [-10.456, 4.694, 17.376], [-12.802, 3.414, 17.48], [-10.289, 7.291, 17.416], [-12.84, 6.072, 17.472], [-15.166, 4.703, 17.36], [-17.802, 3.519, 17.38], [-15.298, 7.292, 17.452], [-17.745, 6.09, 17.44], [-20.192, 4.759, 17.554], [-20.152, 7.314, 17.435], [-7.051, 4.747, 19.506], [-7.037, 7.337, 19.474], [-9.494, 6.032, 19.456], [-11.942, 4.752, 19.496], [-9.475, 3.458, 19.455], [-11.883, 7.321, 19.496], [-14.412, 6.034, 19.478], [-16.824, 4.748, 19.455], [-14.398, 3.449, 19.472], [-16.882, 7.342, 19.467], [-19.281, 6.044, 19.505], [-19.276, 3.454, 19.523], [-7.874, 3.455, 21.604], [-7.874, 6.039, 21.604], [-10.328, 4.747, 21.604], [-12.782, 3.455, 21.604], [-10.328, 7.331, 21.604], [-12.782, 6.039, 21.604], [-15.236, 4.747, 21.604], [-17.69, 3.455, 21.604], [-15.236, 7.331, 21.604], [-17.69, 6.039, 21.604], [-20.144, 4.747, 21.604], [-20.144, 7.331, 21.604], [-7.056, 4.747, 23.732], [-7.056, 7.331, 23.732], [-9.51, 6.039, 23.732], [-11.964, 4.747, 23.732], [-9.51, 3.455, 23.732], [-11.964, 7.331, 23.732], [-14.418, 6.039, 23.732], [-16.872, 4.747, 23.732], [-14.418, 3.455, 23.732], [-16.872, 7.331, 23.732], [-19.326, 6.039, 23.732], [-19.326, 3.455, 23.732]]}, "run_times": ["search of a film's placings with PET-MAD (128 atoms): 100 s on 16 vCPUs (Intel Xeon).", "r²SCAN+rVV10 relaxation of a slab, 5 runs (48 to 128 atoms): 74 to 306 s each on 16 vCPUs (AMD EPYC, Intel Xeon).", "r²SCAN+rVV10 levels of a slab (128 atoms): 125 s on 16 vCPUs (AMD EPYC)."]}